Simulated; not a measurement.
{"formula": "FeSb2O4", "space_group": "Pbam", "property": "the optical frequencies, with the atoms that move in each", "method": {"name": "lattice dynamics at Γ, starting from the crystal as relaxed in PBE+D3", "program": "our DFT code", "run_in": "PBE+D3", "as_run": ["Our DFT code calculated the vibrations at Γ by perturbation theory in PBE+D3, for the relaxed crystal, in its magnetic order."], "in_general": "The harmonic frequencies at the zone centre of the primitive cell are calculated in the ground state's own method and magnetic order, for a metal or an insulator. They leave out the longitudinal shift, anharmonicity and the rest of the zone, so they can't show that a crystal is stable. Against 15 or more crystals' measurements, r²SCAN's and HSE06's highest frequency was typically 2 or 3% off, more if soft. Our DFT code gives the force constants, or VASP the forces on displaced atoms, from which our own scripts take them. The scripts impose the crystal's symmetry and the acoustic sum rule, and find the modes."}, "notes": ["Our DFT code calculated the vibrations at Γ by perturbation theory in PBE+D3, for the relaxed crystal, in its magnetic order."], "caution": "Some of these results are doubtful; see the notes after them.", "structure": {"cell": {"a": 8.374, "b": 9.042, "c": 5.879}, "sites": [["Fe", "4e", 0, 0, 0.2243], ["Sb", "4g", 0.1494, 0.3265, 0], ["Sb", "4h", 0.1746, 0.6816, 0.5], ["O", "4g", 0.1561, 0.1091, 0], ["O", "4h", 0.0928, 0.1457, 0.5], ["O", "8i", 0.1869, 0.8372, 0.25]], "relaxed_in": "PBE+D3", "starting_structure": "a measured one from the Crystallography Open Database"}, "values": {"lowest_optical_vibration_at_Γ_in_cm⁻¹": 38, "highest_vibration_at_Γ_without_the_longitudinal_shift_in_cm⁻¹": 686}, "notes_on_the_results": {"notes": ["Optical vibrations at Γ in cm⁻¹, each with the element that has the largest share of its kinetic energy: 38 (64% Sb), 43 (70% Sb), 43 (83% Sb), 44 (78% Sb), 60 (79% Sb), 67 (80% Sb), 82 (76% O), 83 (75% Sb), 85 (48% O), 85 (77% O), 86 (77% Sb), 91 (82% Sb), 93 (65% Sb), 97 (85% Sb), 105 (69% O), 112 (93% Sb), 116 (81% Sb), 119 (71% Fe), 120 (68% Sb), 134 (55% Sb), 135 (69% Sb), 137 (49% Sb), 144 (47% O), 146 (57% Sb), 148 (64% O), 152 (51% O), 158 (77% Sb), 161 (56% Sb), 167 (46% O), 168 (74% Fe), 175 (73% Fe), 176 (55% Fe), 177 (84% Sb), 200 (44% Fe), 201 (47% Fe), 212 (53% Fe), 219 (71% Fe), 221 (89% O), 225 (46% Fe), 226 (48% O), 235 (61% O), 237 (69% O), 246 (86% O), 250 (50% O), 251 (85% O), 259 (74% O), 289 (76% O), 290 (66% O), 303 (82% O), 321 (84% O), 323 (76% O), 335 (61% O), 336 (64% O), 341 (88% O), 344 (90% O), 350 (97% O), 358 (88% O), 427 (93% O), 427 (89% O), 439 (96% O), 440 (96% O), 442 (88% O), 449 (88% O), 451 (97% O), 489 (92% O), 535 (93% O), 536 (93% O), 538 (93% O), 538 (93% O), 541 (92% O), 542 (94% O), 543 (93% O), 552 (94% O), 570 (92% O), 583 (93% O), 593 (95% O), 636 (91% O), 649 (94% O), 657 (94% O), 662 (94% O), 686 (93% O). In a polar crystal these are the transverse frequencies.", "Each element's frequency in cm⁻¹, if one of its atoms moved in every primitive cell, all in step, with the other atoms held, as a root mean square over sites and directions: Fe 195, Sb 196 and O 410. The root mean square of all the frequencies at Γ, with the three acoustic ones as zero, is 336 cm⁻¹."], "on_the_method": {"caveats": ["D3's coefficients change steeply with this crystal's size, which may have given it a false cell, energy, modulus or magnetic order."]}}, "run_times": {"this_calculation": ["Our DFT code, PBE+D3 DFPT Γ-point phonons with their ground state (28 atoms, 90 k-points, spin-polarised): 4.4 h on 16 vCPUs (Intel Xeon).", "Our DFT code, PBE+D3 DFPT Γ-point phonons with their ground state (28 atoms, 350 k-points, spin-polarised): 10 h on 32 vCPUs (Intel Xeon).", "Together these used 402 vCPU-hours."]}}